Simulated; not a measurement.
{"formula": "Hg2TeS", "space_group": "P-4m2", "property": "relaxed structure and formation energy", "method": {"name": "r²SCAN+rVV10", "program": "our DFT code", "known_error": "On compounds with a large volume per atom in our tests, it missed measured formation enthalpies by 0.06 eV per atom and volumes by 1.7% on average. Its competing phases and elements may have used any of our builds. Put on one zero, their energies agreed within 0.13 meV per atom in nine of ten, but about one magnetic run in fifty ended in another state."}, "notes": ["A learned potential took the relaxation's first steps, and DFT finished it. No distortion of lower symmetry was looked for, except any that an order of spins or orbitals brings, so the crystal may be unstable against one.", "The values with spin–orbit coupling rest on a further run, with no atom moved. All the others leave it out. In our tests on six compounds, our DFT code and VASP differed by 0.01 eV per atom on average in the coupling's effect on the formation energy.", "The hull is built from a list of measured and predicted phases of these elements, in the same method. Most of those were relaxed by a learned potential and then loosely by DFT, which in a few left the potential's cell as it was.", "The formation energy is relative to solid Hg, trigonal Te and orthorhombic S₈."], "caution": "Some of these results are doubtful; see the notes after them.", "values": {"formation_energy_eV_per_atom": -0.149, "energy_above_hull_meV_per_atom": 53, "cohesive_energy_eV_per_atom": 1.91, "band_gap_eV": 0.0, "states_at_fermi_level_per_eV_per_atom": 0.008, "unenhanced_sommerfeld_coefficient_mJ_per_K2_per_mol_of_atoms": 0.018, "density_g_per_cm3": 7.76, "volume_Å3_per_atom": 29.98, "magnetic_order": "none", "formation_energy_with_spin_orbit_eV_per_atom": -0.162, "band_gap_with_spin_orbit_eV": 0.0, "states_at_fermi_level_with_spin_orbit_per_eV_per_atom": 0.0, "dimensions_of_bonding": 3, "is_polar": false, "nearest_neighbours_Å": {"Hg–S": 2.6, "Hg–Te": 2.79}, "neighbours": {"Hg": "2 S at 2.60 Å and 2 Te at 2.79 Å [HgS₂Te₂ tetrahedron, angles 104 to 116°]", "Te": "4 Hg at 2.79 Å", "S": "4 Hg at 2.60 Å"}, "lowest_mixture_of_other_formulas": [{"formula": "HgS", "space_group": "P3_221", "share_of_atoms": 0.5, "formation_energy_eV_per_atom": -0.242, "structure_is_from": "the Materials Project"}, {"formula": "HgTe", "space_group": "F-43m", "share_of_atoms": 0.5, "formation_energy_eV_per_atom": -0.161, "structure_is_from": "the Materials Project"}], "energy_above_that_mixture_meV_per_atom": 53}, "structure": {"cell": {"a": 4.406, "c": 6.179}, "sites": [["Hg", "2g", 0, 0.5, 0.278], ["Te", "1a", 0, 0, 0], ["S", "1c", 0.5, 0.5, 0.5]], "relaxed_in": "r²SCAN+rVV10", "before_relaxation": {"source": "a calculated one from the Open Quantum Materials Database", "space_group": "P-4m2", "cell": {"a": 4.482, "c": 6.304}, "sites": [["Hg", "2g", 0, 0.5, 0.2766], ["Te", "1a", 0, 0, 0], ["S", "1c", 0.5, 0.5, 0.5]]}}, "notes_on_the_results": {"notes": ["The states at the Fermi level are averaged over about 0.1 eV. The mesh of k-points doesn't resolve so few, so they and the Sommerfeld coefficient are only rough.", "Through its 2 Te and 2 S, Hg shares corners with 12 Hg (Hg–S/Te–Hg 104 to 116°).", "Another structure of this formula, one from Alexandria in space group I-42d, lies 18 meV per atom below the crystal. That structure has a formation energy of −0.167 eV per atom and 29.9 Å³ per atom, and is listed with 8 atoms in its primitive cell. On its own mesh of k-points, that structure's gap is 0.1 eV in r²SCAN+rVV10 (a full calculation, which looks between those k-points, may find it up to 1 eV narrower, or closed).", "No lower state came from starting with parallel spins.", "Any gap is under 0.05 eV, as the valence and conduction bands touch or nearly do.", "With spin–orbit coupling it has no gap, as the valence and conduction bands touch. Without it there is none, as they touch.", "Its bands, in r²SCAN+rVV10, touch or overlap only slightly, and that functional can close a real gap."]}, "run_times": {"relaxation_and_ground_state": ["The learned potential PET-MAD, first guess at the structure, which DFT may not use (4 atoms): 13 s on 4 vCPUs (Intel Xeon).", "Our DFT code, r²SCAN+rVV10 single point, 4 runs (4 atoms): from 8 s (256 k-points, light settings) to 11 s (256 k-points, spin-polarised, light settings) on 4 vCPUs (AMD EPYC), summing to 38 s.", "Our DFT code, r²SCAN+rVV10 relaxation (4 atoms, 294 k-points, 5 steps): 14 s on 4 vCPUs (AMD EPYC).", "Our DFT code, r²SCAN+rVV10 relaxation (4 atoms, 1,694 k-points, 4 steps): 14 s on 16 vCPUs (AMD EPYC).", "Our DFT code, r²SCAN+rVV10 single point with band energies, 2 runs (4 atoms, 392 k-points): 11 s (bands at 3 k-points) and 16 s (bands at 186 k-points) on 4 vCPUs (AMD EPYC).", "Our DFT code, r²SCAN+rVV10 single point with band energies (4 atoms, 392 k-points, bands at 558 k-points): 9 s on 16 vCPUs (AMD EPYC).", "Our DFT code, r²SCAN+rVV10 single point with density of states (4 atoms, 1,372 k-points): 29 s on 4 vCPUs (AMD EPYC).", "Our DFT code, r²SCAN+rVV10+SOC single point with density of states (4 atoms, 1,372 k-points): 38 s on 16 vCPUs (AMD EPYC).", "Our DFT code, r²SCAN+rVV10+SOC single point with band energies, 2 runs (4 atoms, 1,372 k-points): 13 s (bands at 12 k-points) and 22 s (with a search for the band edges over many further k-points) on 16 vCPUs (AMD EPYC).", "Together these used 34 vCPU-minutes."]}}